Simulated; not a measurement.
{"formula": "C13H8BrClFNO", "space_group": "P-1", "property": "effective masses", "method": {"name": "r²SCAN+rVV10 without spin–orbit coupling or phonons, as the bare bands' conductivity masses, averaged over each edge's carriers at 300 K", "program": "The DFT code and BoltzTraP2 26.3.1"}, "notes": ["A carrier's mass is the harmonic mean over directions.", "The distance to the next band is the least at one k-point, among the states within 0.1 eV of the edge.", "Coordinates of k are in the reciprocal axes of the conventional cell.", "The remaining notes are on the crystal's structure and ground state.", "In a crystal of molecules, the gap in r²SCAN+rVV10 was typically 35 to 45% narrower than by G₀W₀ in our tests."], "structure": {"cell": {"a": 8.007, "b": 8.548, "c": 10.685, "alpha": 68.55, "beta": 68.58, "gamma": 62.59}, "sites": [["C", "2i", -0.0037, 0.3179, 0.4259], ["C", "2i", 0.047, 0.6638, 0.7921], ["C", "2i", 0.0784, 0.1572, 0.2157], ["C", "2i", 0.0856, 0.5849, 0.6863], ["C", "2i", 0.126, 0.1375, 0.4325], ["C", "2i", 0.1702, 0.0545, 0.3251], ["C", "2i", 0.2141, 0.0371, 0.5485], ["C", "2i", 0.3476, 0.5223, 0.2367], ["C", "2i", 0.35, 0.4446, 0.1427], ["C", "2i", 0.4323, 0.8444, 0.7616], ["C", "2i", 0.436, 0.7725, 0.6614], ["C", "2i", 0.4547, 0.4119, 0.3351], ["C", "2i", 0.4599, 0.2641, 0.1402], ["H", "2i", 0.0376, 0.6205, 0.4909], ["H", "2i", 0.1147, 0.5867, 0.8783], ["H", "2i", 0.1671, 0.1065, 0.6306], ["H", "2i", 0.2647, 0.6654, 0.2326], ["H", "2i", 0.3419, 0.8408, 0.4159], ["H", "2i", 0.3498, 0.9865, 0.7617], ["H", "2i", 0.4545, 0.4677, 0.4113], ["H", "2i", 0.4589, 0.21, 0.0633], ["O", "2i", 0.2942, 0.8846, 0.3275], ["N", "2i", 0.3415, 0.8737, 0.5534], ["Br", "2i", 0.1282, 0.0456, 0.0756], ["Cl", "2i", 0.241, 0.359, 0.6988], ["F", "2i", 0.2403, 0.5488, 0.05]], "relaxed_in": "r²SCAN+rVV10", "starting_structure": "a measured one from the Crystallography Open Database"}, "values": {"electron_mass_mₑ": 6.6, "electron_masses_by_direction_mₑ": {"at 14° from [1−11]": 3.1, "at 25° from the normal to the bc plane": 11, "at 20° from [011]": 27}, "electron_density_of_states_mass_mₑ": 6.2, "effective_density_of_conduction_states_at_300_K_per_cm3": 3.9e+20, "conduction_bottom_at": "zone-boundary point k = (0, 0, 0.5)", "distance_to_the_next_conduction_band_eV": 0.19, "hole_mass_mₑ": 5.9, "hole_masses_by_direction_mₑ": {"at 13° from [1−11]": 2.7, "along [1−1−1]": 11, "at 21° from [11−1]": 21}, "hole_density_of_states_mass_mₑ": 7.0, "effective_density_of_valence_states_at_300_K_per_cm3": 4.6e+20, "valence_top_at": "near k = (−0.19, 0.35, 0.13)", "distance_to_the_next_valence_band_eV": 0.0}, "ground_state": {"method": "r²SCAN+rVV10", "program": "dft", "energy_above_hull_meV_per_atom": 312, "magnetic_order": "none"}, "notes_on_the_results": {"notes": ["The remaining notes are on the crystal's structure and ground state.", "Its volume ends 7% smaller than in the measured structure from which it began. The calculation leaves out thermal and zero-point expansion."], "on_the_method": {"known_error": "We have no test on crystals of molecules or on bands as narrow as its electrons' and holes', whose masses depend strongly on the functional, and whose real carriers often hop as small polarons."}}, "run_times": {"this_property": ["r²SCAN+rVV10 single point with band energies, 6 runs (52 atoms, 3×3×3 k-mesh): from 7 s (bands at 1 k-point) to 62 s (bands at 320 k-points) on 16 vCPUs, summing to 3.4 min.", "BoltzTraP2, band interpolation and Boltzmann transport (52 atoms, 5 bands, 338 irreducible k-points): 6 s on 4 vCPUs (AMD EPYC).", "Together these used 55 vCPU-minutes."]}}